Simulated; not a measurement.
{"formula": "Cs3Pb2PaTe6", "space_group": "C2/m", "property": "effective masses", "method": {"name": "r²SCAN+rVV10 without spin–orbit coupling or phonons, as the bare bands' conductivity masses, averaged over each edge's carriers at 300 K", "program": "The DFT code and BoltzTraP2 26.3.1"}, "notes": ["A carrier's mass is the harmonic mean over directions.", "The distance to the next band is the least at one k-point, among the states within 0.1 eV of the edge.", "A density-of-states mass gives the effective density of states at 300 K, and can lie under the conductivity mass where a band isn't parabolic.", "Values are capped at 50 mₑ. A heavier mass is only rough, and the interpolation's noise can make it far too light.", "In reality an actinide's 5f bands are much changed by spin–orbit coupling and by correlation, which are left out, so the figures for any edge that is made of them are only a rough guide.", "Coordinates of k are in the reciprocal axes of the conventional cell.", "The remaining notes are on the crystal's structure and ground state.", "Few compounds of Pa have been made, so a missing competing phase is likelier than usual.", "Without spin–orbit coupling, the gap in r²SCAN+rVV10 of a compound of Pb, Bi or Po can be far wider than the real one, as it is in PbTe and Bi₂Te₃.", "With spin–orbit coupling a gap in r²SCAN+rVV10 is usually too narrow, so it needn't be nearer the real one than the gap without."], "caution": "Some of these results are doubtful; see the notes after them.", "structure": {"cell": {"a": 8.096, "b": 13.961, "c": 9.125, "beta": 106.93}, "sites": [["Cs", "2a", 0, 0, 0], ["Cs", "4g", 0, 0.3225, 0], ["Pb", "4h", 0, 0.1648, 0.5], ["Pa", "2d", 0, 0.5, 0.5], ["Te", "4i", 0.2567, 0, 0.6978], ["Te", "8j", 0.2188, 0.3444, 0.6919]], "relaxed_in": "r²SCAN+rVV10", "starting_structure": "a calculated one from the Alexandria database"}, "values": {"electron_mass_mₑ": "over 50", "electron_masses_by_direction_mₑ": {"at 2° from a": "over 50", "along b": "over 50", "at 2° from the normal to the ab plane": "over 50"}, "electron_density_of_states_mass_mₑ": 22, "effective_density_of_conduction_states_at_300_K_per_cm3": 2.6e+21, "conduction_bottom_at": "zone-boundary point k = (0, 1, 0.5)", "distance_to_the_next_conduction_band_eV": 0.09, "hole_mass_mₑ": 1.0, "hole_masses_by_direction_mₑ": {"at 3° from a": 0.64, "along b": 0.78, "at 3° from the normal to the ab plane": 9.3}, "hole_density_of_states_mass_mₑ": 2.2, "effective_density_of_valence_states_at_300_K_per_cm3": 8.4e+19, "valence_top_at": "near k = (0.06, 0, −0.34)", "distance_to_the_next_valence_band_eV": 0.15}, "ground_state": {"method": "r²SCAN+rVV10", "program": "dft", "energy_above_hull_meV_per_atom": 0, "magnetic_order": "none"}, "notes_on_the_results": {"notes": ["Electrons, whose edge lies at the zone-boundary point k = (0, 1, 0.5): 120 mₑ at 2° from a, 140 along b and 660 at 2° from the normal to the ab plane, with a harmonic mean of 170. Their density-of-states mass, with all bands and valleys, is 22.0 mₑ. At the edge's own wavevector, the next band lies 0.10 eV higher. Among the states within 0.1 eV of the edge, that vertical distance falls to about 0.09 eV.", "HSE06 puts the conduction bottom at zone-boundary point k = (0.5, 0.5, 0), so the electrons' masses may differ from these."], "on_the_method": {"known_error": "We have no test on bands as narrow as its electrons', whose masses depend strongly on the functional, and whose real carriers often hop as small polarons."}}, "run_times": {"this_property": ["r²SCAN+rVV10 single point with band energies, 5 runs (12 atoms, 3×3×3 k-mesh): from 16 s (bands at 39 k-points) to 45 s (bands at 320 k-points) on 16 vCPUs (Intel Xeon), summing to 2.8 min.", "r²SCAN+rVV10 single point with band energies (12 atoms, 3×3×3 k-mesh, bands at 1 k-point): 17 s on 4 vCPUs (Intel Xeon).", "BoltzTraP2, band interpolation and Boltzmann transport (12 atoms, 11 bands, 534 irreducible k-points): 9 s on 4 vCPUs (AMD EPYC).", "Together these used 46 vCPU-minutes."]}}